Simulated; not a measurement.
{"formula": "Cu2MgGeTe4", "space_group": "I-42m", "property": "Seebeck coefficient against doping and temperature", "of": {"carriers": "holes"}, "method": {"name": "Boltzmann equation at a constant relaxation time, on r²SCAN's bands with spin–orbit coupling and without rVV10", "program": "Our DFT code and BoltzTraP2 26.3.1", "known_error": "In our tests on 18 doped crystals with gaps under 1 eV in r²SCAN, it missed 76 measured coefficients by 24 μV/K in the median, and nine in ten by under 100."}, "notes": ["BoltzTraP2 interpolated the bands from 144 k-points that symmetry leaves distinct, and misses further points near the edges by about 1 meV.", "Each mass is that of one parabolic band with as many holes and the same conductivity or Seebeck coefficient. Those are of the holes alone, and count the undoped crystal's own among them.", "The values without an axis are for grains of all orientations side by side.", "While one sign of carrier conducts, the coefficient depends on how the relaxation time changes with energy, and not on its length. The second set of values has scattering in proportion to the density of states, which in doped crystals missed measurements by more, nearly always falling short, and sometimes had the wrong sign.", "Doping only moves the Fermi level in the static crystal's bands, which is crude at 10²¹ per cm³. Phonon drag and polarons are left out, and whether the crystal can be so doped or so heated isn't calculated.", "The remaining notes are on the crystal's structure and ground state.", "The ground state's two gaps alone don't show whether spin–orbit coupling has inverted the bands.", "r²SCAN+rVV10 puts Cu's and Ag's filled d levels too high, so such a compound's gap is typically 0.6 to 1.1 eV too narrow, and can close.", "With spin–orbit coupling a gap in r²SCAN+rVV10 is usually too narrow, unless the bands are inverted, so it needn't be nearer the real one than the gap without."], "caution": "Some of these results are doubtful; see the notes after them.", "structure": {"cell": {"a": 6.142, "c": 11.887}, "sites": [["Cu", "4d", 0, 0.5, 0.25], ["Mg", "2a", 0, 0, 0], ["Ge", "2b", 0, 0, 0.5], ["Te", "8i", 0.2379, 0.2379, 0.3636]], "relaxed_in": "r²SCAN+rVV10", "starting_structure": "a calculated one from the Alexandria database"}, "values": {"net_doping_per_cm3": [1e+18, 1e+19, 1e+20, 1e+21], "seebeck_coefficient_microvolt_per_K": {"300 K": [411, 248, 93, 34], "600 K": [12, 227, 167, 68], "900 K": [14, 75, 205, 101]}, "seebeck_coefficient_with_scattering_by_density_of_states_microvolt_per_K": {"300 K": [336, 185, 50, 5], "600 K": [-20, 155, 102, 11], "900 K": [-5, 34, 122, 22]}, "seebeck_coefficient_by_axis_microvolt_per_K": {"a": {"300 K": [409, 249, 94, 36], "600 K": [-24, 211, 169, 73], "900 K": [-22, 42, 204, 106]}, "c": {"300 K": [415, 246, 93, 29], "600 K": [95, 257, 164, 60], "900 K": [106, 152, 206, 89]}}, "conductivity_over_relaxation_time_1e18_per_ohm_m_s": {"300 K": [0.063, 0.6, 5.5, 38], "600 K": [0.48, 0.71, 5.1, 37], "900 K": [1.8, 1.9, 4.9, 36]}, "conductivity_over_relaxation_time_by_axis_1e18_per_ohm_m_s": {"a": {"300 K": [0.06, 0.57, 5.2, 39], "600 K": [0.5, 0.69, 4.9, 38], "900 K": [1.9, 2.0, 4.8, 36]}, "c": {"300 K": [0.069, 0.65, 5.9, 38], "600 K": [0.44, 0.73, 5.4, 37], "900 K": [1.6, 1.7, 5.1, 34]}}, "undoped_seebeck_coefficient_microvolt_per_K": {"300 K": -66, "600 K": -27, "900 K": 7}, "undoped_seebeck_coefficient_with_scattering_by_density_of_states_microvolt_per_K": {"300 K": -99, "600 K": -49, "900 K": -9}, "undoped_seebeck_coefficient_by_axis_microvolt_per_K": {"a": {"300 K": -109, "600 K": -63, "900 K": -29}, "c": {"300 K": 31, "600 K": 58, "900 K": 100}}, "undoped_conductivity_over_relaxation_time_1e18_per_ohm_m_s": {"300 K": 0.019, "600 K": 0.49, "900 K": 1.8}, "undoped_conductivity_over_relaxation_time_by_axis_1e18_per_ohm_m_s": {"a": {"300 K": 0.02, "600 K": 0.51, "900 K": 1.9}, "c": {"300 K": 0.018, "600 K": 0.43, "900 K": 1.5}}, "undoped_carriers_of_each_sign_per_cm3": {"300 K": 1.4e+17, "600 K": 4.1e+18, "900 K": 1.9e+19}, "fermi_level_below_the_valence_band_top_eV": {"300 K": [-0.06, 0.0, 0.11, 0.38], "600 K": [-0.11, -0.06, 0.08, 0.37], "900 K": [-0.11, -0.09, 0.04, 0.34]}, "conductivity_mass_in_electron_masses": {"300 K": [0.47, 0.47, 0.52, 0.73], "600 K": [0.52, 0.52, 0.56, 0.75], "900 K": [0.58, 0.59, 0.61, 0.79]}, "seebeck_mass_in_electron_masses": {"300 K": [0.66, 0.67, 0.71, 1.1], "600 K": [0.73, 0.73, 0.78, 1.2], "900 K": [0.83, 0.84, 0.87, 1.2]}, "highest_power_factor_over_relaxation_time_1e10_W_per_m_K2_s": {"300 K": 5.0, "600 K": 18, "900 K": 36}, "doping_at_that_power_factor_per_cm3": {"300 K": 5e+19, "600 K": 1e+21, "900 K": 1e+21}, "seebeck_coefficient_at_that_power_factor_microvolt_per_K": {"300 K": 127, "600 K": 68, "900 K": 101}, "with_a_coefficient_of_at_least_100_microvolt_per_K": {"highest_power_factor_over_relaxation_time_1e10_W_per_m_K2_s": {"600 K": 16}, "doping_at_that_power_factor_per_cm3": {"600 K": 4e+20}, "seebeck_coefficient_at_that_power_factor_microvolt_per_K": {"600 K": 101}}, "gap_of_these_bands_eV": 0.23}, "ground_state": {"method": "r²SCAN+rVV10", "program": "our DFT code", "energy_above_hull_meV_per_atom": 31, "magnetic_order": "none"}, "repeats": [{"of": "Boltzmann transport at a constant relaxation time", "report": ["It rests on VASP's bands in r²SCAN, with spin–orbit coupling. Only the bands were repeated. Any amount by which they were moved apart is set by the first code's gaps, and is unchecked. The interpolation, the sums and what is assumed of the scattering are the same for both codes.", "The bands then have a gap of 0.22 eV.", "At the same dopings, the Seebeck coefficients in μV/K are 408, 247, 93 and 34 at 300 K; 8, 223, 168 and 69 at 600 K; 12, 72, 205 and 102 at 900 K.", "Undoped, the coefficient is −72 at 300 K; −30 at 600 K; 5 at 900 K.", "The doped conductivities over the relaxation time, in 10¹⁸/(Ω m s), are 0.063, 0.6, 5.5 and 39 at 300 K; 0.5, 0.71, 5.1 and 38 at 600 K; 1.8, 1.9, 4.9 and 36 at 900 K."], "run_times": {"this_calculation": ["BoltzTraP2, band interpolation and Boltzmann transport (8 atoms, 10 bands, 144 irreducible k-points): 9 s on 4 vCPUs (AMD EPYC).", "BoltzTraP2, band interpolation and search for valleys (8 atoms, 10 bands, 144 irreducible k-points): 7 s on 4 vCPUs (AMD EPYC)."]}}], "notes_on_the_results": {"notes": ["The undoped crystal's own electrons and holes change the coefficient by 10 μV/K or more up to 10¹⁸ per cm³ at 300 K, up to 10¹⁹ at 600 K and up to 10²⁰ at 900 K, and the second set's often at heavier doping and lower temperature too. Those values hang on the gap, and on giving electrons and holes the same relaxation time. r²SCAN usually makes a gap too narrow. HSE06 gives these bands a gap of 0.71 eV.", "The bands have a gap of 0.23 eV, against a gap of 0.38 eV without spin–orbit coupling.", "Within 0.3 eV of their top, the valence bands have maxima at Γ (one valley) and at Γ (one valley, 0.02 eV lower).", "The undoped values hang on the gap, and the coefficient above all on the assumption that electrons and holes have the same relaxation time. At 900 K the two sets disagree even in its sign, so the bands alone don't settle it.", "The highest power factor is sought among the dopings of 10¹⁷ to 10²¹ per cm³ that give the coefficient the carriers' own sign, and leave the Fermi level within 0.5 eV of the gap. At 600 and 900 K it is still rising at one of those limits. At 600 K its coefficient is under 100 μV/K in size, so the carriers' own conduction of heat would leave a poor thermoelectric."]}, "run_times": {"this_property": ["Our DFT code, r²SCAN single point, 2 runs (8 atoms): 12 s (75 k-points) and 17 s (200 k-points) on 4 vCPUs (Intel Xeon 6975P-C).", "Our DFT code, r²SCAN single point with band energies, 2 runs (8 atoms, 5×5×5 k-mesh): 22 s (bands at 7 k-points) and 72 s (bands at 70 k-points) on 4 vCPUs.", "Our DFT code, r²SCAN+SOC single point with band energies, 3 runs (8 atoms, 75 k-points): from 23 s (bands at 27 k-points) to 42 s (bands at 80 k-points) on 16 vCPUs (AMD EPYC), summing to 1.7 min.", "Our DFT code, r²SCAN+SOC single point with band energies (8 atoms, 75 k-points, bands at 8 k-points): 35 s on 4 vCPUs (AMD EPYC).", "BoltzTraP2, band interpolation and Boltzmann transport (8 atoms, 10 bands, 144 irreducible k-points): 10 s on 4 vCPUs (Intel Xeon).", "BoltzTraP2, band interpolation and search for valleys (8 atoms, 10 bands, 144 irreducible k-points): 10 s on 4 vCPUs (Intel Xeon).", "Together these used 39 vCPU-minutes."]}}